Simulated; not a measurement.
{"formula": "BaGa3Cr9O19", "space_group": "P6_3mc", "property": "Bader charges", "method": {"name": "r²SCAN+U (U = 1 eV on Cr), with Bader's analysis of the density", "program": "our DFT code", "known_error": "In our tests on over 100 crystals, our DFT code's and VASP's mean charges of an element differed by 0.01 e in the median, and by about 0.3 e at most, in perchlorates, where our DFT code's match a calculation with all the electrons."}, "notes": ["Sites are numbered by element in the order of the structure's list, and are given only where an element's atoms differ by 0.05 e or more.", "A Bader charge is not an oxidation state: in a salt it's usually smaller, and in an alloy it also counts how the atoms share the space.", "Our own script averages the atoms' charges, and gives any maximum of the density on a bond between two like atoms of a non-metal or metalloid to those atoms.", "The remaining notes are on the crystal's structure and ground state.", "In our tests on oxides, the gap in r²SCAN with a U missed measured ones by 0.5 eV on average, and was about as often too wide as too narrow.", "r²SCAN+U can choose the wrong magnetic order, or give one to a crystal that really has none."], "caution": "The crystal's structure or ground state is in some doubt; see the notes after the results.", "structure": {"cell": {"a": 5.815, "c": 22.897}, "sites": [["Ba", "2b", "1/3", "2/3", 0.0006], ["Ga", "2a", 0, 0, 0.0114], ["Ga", "2b", "1/3", "2/3", 0.2803], ["Ga", "2b", "1/3", "2/3", 0.7249], ["Cr", "2a", 0, 0, 0.2522], ["Cr", "2b", "1/3", "2/3", 0.444], ["Cr", "2b", "1/3", "2/3", 0.5609], ["Cr", "6c", 0.1675, 0.8325, 0.8588], ["Cr", "6c", 0.1687, 0.8313, 0.146], ["O", "2a", 0, 0, 0.101], ["O", "2a", 0, 0, 0.4014], ["O", "2b", "1/3", "2/3", 0.1976], ["O", "2b", "1/3", "2/3", 0.8068], ["O", "6c", 0.1569, 0.8431, 0.7], ["O", "6c", 0.1569, 0.8431, 0.304], ["O", "6c", 0.1816, 0.8184, 0.5033], ["O", "6c", 0.4957, 0.5043, 0.1035], ["O", "6c", 0.4968, 0.5032, 0.9012]], "relaxed_in": "r²SCAN+U (U = 1 eV on Cr)", "starting_structure": "a guess, made by putting other elements into another crystal's structure, and relaxing or resizing it with learned potentials"}, "values": {"mean_charges_e": {"Ba": 1.61, "Ga": 1.94, "Cr": 1.86, "O": -1.27}, "charges_of_unlike_sites_e": {"Cr1": 1.87, "Cr2": 1.91, "Cr3": 1.9, "Cr4": 1.85, "Cr5": 1.85, "O1": -1.26, "O2": -1.22, "O3": -1.3, "O4": -1.31, "O5": -1.3, "O6": -1.3, "O7": -1.3, "O8": -1.24, "O9": -1.24}, "mean_basin_volumes_Å3": {"Ba": 21.1, "Ga": 8.6, "Cr": 7.6, "O": 11.6}}, "ground_state": {"method": "r²SCAN+U", "program": "our DFT code", "energy_above_hull_meV_per_atom": 0, "magnetic_order": "antiferromagnetic"}, "notes_on_the_results": {"notes": ["The remaining notes are on the crystal's structure and ground state.", "In its magnetic order, a distortion strains the crystal by up to 0.2% and shifts atoms by up to 0.02 Å, which is averaged out in the structure that is given."]}, "run_times": {"this_property": ["Our DFT code, r²SCAN+U single point with Bader charges (128 atoms, 30 k-points, spin-polarised): 25 min on 32 vCPUs (Intel Xeon)."]}}